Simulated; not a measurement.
{"formula": "CsLuNb6Cl18", "space_group": "P-31c", "property": "band gap", "method": {"name": "HSE06, without phonons or spin–orbit coupling, but for the values that name the coupling", "program": "dft", "known_error": "We have no test on such crystals, and in our tests on other compounds of early transition metals HSE06 was usually wider than the measured gap, mostly an edge of absorption, by 0.4 to 1.0 eV."}, "values": {"band_gap_eV": 1.46, "gap_type": "direct", "valence_top_at": "Γ", "conduction_bottom_at": "Γ", "least_direct_gap_eV": 1.46, "band_gap_with_spin_orbit_eV": 1.45}, "structure": {"cell": {"a": 9.301, "c": 17.317}, "sites": [["Cs", "2c", "1/3", "2/3", 0.25], ["Lu", "2d", "2/3", "1/3", 0.25], ["Nb", "12i", 0.0424, 0.198, 0.9316], ["Cl", "12i", 0.0492, 0.2354, 0.1609], ["Cl", "12i", 0.0922, 0.4515, 0.8372], ["Cl", "12i", 0.1373, 0.4181, 0.4988]], "relaxed_in": "r²SCAN", "starting_structure": "a measured one from the Crystallography Open Database"}, "ground_state": {"method": "r²SCAN", "program": "dft", "energy_above_hull_meV_per_atom": 0, "band_gap_eV": 1.08, "magnetic_order": "none"}, "notes_on_the_results": {"notes": ["The gap with spin–orbit coupling is HSE06's, less the 0.01 eV that the coupling takes from the gap in r²SCAN on this structure."]}, "run_times": {"this_property": ["HSE06 single point with band energies (52 atoms, 4 k-points, bands at 2 k-points): 35 s on 32 vCPUs (AMD EPYC).", "r²SCAN+SOC single point with band energies (52 atoms, 12 k-points, with a search for the band edges over many further k-points): 57 s on 16 vCPUs (AMD EPYC).", "Together these used 34 vCPU-minutes.", "Of these, the runs added for a study of the band edges with spin–orbit coupling (methods run: r²SCAN+SOC) used 15 vCPU-minutes.", "A calculation may also rest on runs that weren't added for it."]}}